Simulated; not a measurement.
{"formula": "Ra2InO3F", "space_group": "P4/nmm", "property": "electric field gradients and quadrupole couplings", "method": {"name": "r²SCAN", "program": "dft", "known_error": "In our tests on 74 crystals, 83 quadrupole couplings of various elements lay typically 10% from the measured ones, and within 25% four times in five, though small ones can be far off."}, "notes": ["The gradients are for atoms at rest. Vzz is the tensor's principal value of largest size. A coupling is the size of eQVzz/h, for the isotope's tabulated quadrupole moment Q (Stone, IAEA, INDC(NDS)-0833, 2021). A site's number counts its element's sites in the structure's order.", "Spin–orbit coupling is left out, which can move the gradients at and beside In. In our tests it moved some heavy elements' by next to nothing, and Bi's in Bi₂Se₃ by over half.", "We haven't compared a gradient at Ra1 and Ra2 with measurement, so the known error doesn't cover it.", "The remaining notes are on the crystal's structure and ground state.", "Nearly all the compounds of Ra from which the hull is built are copies of like elements' compounds, so a missing competing phase is likelier than usual.", "The gap of an oxide of Zn, Cd, In or tetravalent Sn in r²SCAN is often half the real one."], "values": {"sites": {"Ra1": {"Vzz_1e21_V_per_m2": -10.3, "asymmetry": 0.0}, "Ra2": {"Vzz_1e21_V_per_m2": -14.4, "asymmetry": 0.0}, "In": {"Vzz_1e21_V_per_m2": 6.27, "asymmetry": 0.0, "Vzz_axis": "along c (towards a neighbouring O)", "isotope": "115In", "quadrupole_coupling_size_MHz": 117, "highest_NQR_line_MHz": 19.5}, "O1": {"Vzz_1e21_V_per_m2": 4.27, "asymmetry": 0.0, "isotope": "17O", "quadrupole_coupling_size_MHz": 2.64, "highest_NQR_line_MHz": 0.793}, "O2": {"Vzz_1e21_V_per_m2": 8.05, "asymmetry": 0.3, "isotope": "17O", "quadrupole_coupling_size_MHz": 4.99, "highest_NQR_line_MHz": 1.47}, "F": {"Vzz_1e21_V_per_m2": 0.24, "asymmetry": 0.0}}}, "structure": {"origin_choice": 2, "cell": {"a": 4.224, "c": 14.413}, "sites": [["Ra", "2c", 0.25, 0.25, 0.1024], ["Ra", "2c", 0.25, 0.25, 0.3804], ["In", "2c", 0.25, 0.25, 0.7674], ["O", "2c", 0.25, 0.25, 0.9141], ["O", "4f", 0.75, 0.25, 0.2571], ["F", "2c", 0.25, 0.25, 0.5782]], "relaxed_in": "r²SCAN", "starting_structure": "a guess, made by putting other elements into another crystal's structure, with its cell estimated from like compounds, by learned potentials and a fit to DFT's volumes"}, "ground_state": {"method": "r²SCAN", "program": "dft", "energy_above_hull_meV_per_atom": 0, "magnetic_order": "none"}, "notes_on_the_results": {"notes": ["By Löwdin's projections, In's p orbital along the axis of Vzz holds 0.40 electrons, and the two across it 0.42 each on average. These counts move charge from anions to cations, so they compare only between sites with like neighbours, and to about 0.03 electron. In our tests an imbalance of under 0.2 electron followed the gradient poorly."]}, "run_times": {"this_property": ["r²SCAN single point with electric field gradients (14 atoms, 243 k-points): 16 s on 4 vCPUs (Intel Xeon).", "r²SCAN single point (14 atoms, 243 k-points): 25 s on 4 vCPUs (Intel Xeon).", "Together these used 2.7 vCPU-minutes."]}}